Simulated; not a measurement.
{"formula": "BaTiSi3O9", "space_group": "P-6c2", "property": "the elastic constants, and the bulk, shear and Young's moduli", "method": {"name": "small strains, starting from the crystal as relaxed in SCAN", "program": "VASP 6.6.1", "run_in": "SCAN", "as_run": ["VASP strained the relaxed crystal, in SCAN."], "in_general": "The cell is strained slightly along each independent direction, its atoms are relaxed, and the elastic constants are read from the stresses, in the ground state's own method and magnetic order. The moduli are Hill's means for a dense polycrystal at 0 K. They say how a perfect crystal gives at first, and nothing of when it yields or breaks. Our DFT code, VASP or ABINIT gives the forces and stresses, and our own scripts fit the constants to them. Outside our DFT code they also relax the atoms, and they correct VASP's stress for its cutoff."}, "notes": ["VASP strained the relaxed crystal, in SCAN."], "structure": {"cell": {"a": 6.635, "c": 9.778}, "sites": [["Ba", "2a", 0, 0, 0], ["Ti", "2c", "1/3", "2/3", 0], ["Si", "6k", 0.4474, 0.0443, 0.25], ["O", "6k", 0.4123, 0.2728, 0.25], ["O", "12l", 0.0967, 0.4203, 0.113]], "relaxed_in": "SCAN", "starting_structure": "a measured one from the Crystallography Open Database"}, "values": {"bulk_modulus_in_GPa": 117, "shear_modulus_in_GPa": 64, "Young's_modulus_in_GPa": 162}, "notes_on_the_results": {"notes": ["Elastic constants in GPa (atoms relaxed under strains of about 1%, x along a and y in the plane of a and b): C₁₁ = 192, C₁₂ = 62.1, C₁₃ = 80.6, C₃₃ = 224, C₄₄ = 62.9.", "A polycrystal, by Hill's mean: bulk modulus 117 GPa, shear modulus 63.8 GPa, Young's modulus 162 GPa, Poisson's ratio 0.27."]}, "run_times": {"this_calculation": ["The learned potential PET-OMat, finite-difference Hessian to precondition DFT's relaxation, 5 runs (28 atoms): 11 to 18 s each on 4 vCPUs (AMD EPYC), summing to 72 s.", "VASP, SCAN relaxation in a fixed cell for the elastic constants, 5 runs (28 atoms, 75 k-points): from 8.8 min (3 steps) to 87 min (13 steps) on 16 vCPUs, summing to 2.5 h.", "Together these used 41 vCPU-hours."]}}